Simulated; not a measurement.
{"formula": "Ni2PtS6", "space_group": "C2/m", "property": "lattice thermal conductivity", "of": {"temperature_K": 600}, "method": {"name": "the phonons' Boltzmann equation with three-phonon, four-phonon and isotope scattering, and wave-like tunnelling between branches, on forces from r²SCAN+rVV10", "program": "The DFT code, phono3py 4.13 and FourPhonon 1.3, with our own scripts for the force constants", "known_error": "In our test of r²SCAN+rVV10 near 300 K on 14 crystals of layers or chains, and none of molecules, it was typically a factor of 1.4 from the measured value, and mostly too high."}, "notes": ["Ni and Pt are ordered here on sites with like surroundings, over which a real sample may mix them at random. The conductivity is the ordered model's. Scattering by disorder is left out, so the disordered alloy's may be several times lower, above all where it mixes unlike masses.", "The conductivity is a mean over directions, for the perfect lattice as it is at 0 K, whether or not that survives to this temperature.", "The force constants were fitted to the forces in 158 randomly displaced supercells, without the long-range forces of Born charges, for which the crystal's gap in r²SCAN+rVV10 is too narrow.", "Across weak bonds the value is the least sure: in three layered crystals, other random supercells moved it by 11 to 24%, and the ratio of the best direction to the worst by up to 37%.", "The strongest bonds set the cubic forces' share, which says little of a loosely held atom.", "The carriers' medians are weighted by the heat that each mode carries, and that of the free path needn't be the product of the other two. These medians follow whichever modes still carry the heat, so more scattering can raise them.", "The carriers' speed along a direction is only its part that way, and the figures that name no direction are of the mean.", "Branches are counted from the lowest at each wavevector.", "The phonons' mesh has 1,190 wavevectors, and a listed mode's share of the heat is that of all its equivalent wavevectors together. The modes nearest Γ also stand for the longer waves that the mesh misses, so their shares, and those of the lowest frequencies, depend on the mesh.", "The grains' walls are taken to scatter every phonon. The values by axis within one grain include tunnelling.", "An element's sites are numbered in the order in which the structure lists them.", "Wavevectors q are in the reciprocal axes of the conventional cell.", "The values leave out spin–orbit coupling."], "caution": "The crystal's structure or ground state is in some doubt; see the notes after the results.", "values": {"conductivity_W_per_m_K": 23, "conductivity_by_axis_W_per_m_K": {"a": 2.3, "b": 41, "c": 18}, "principal_conductivities_W_per_m_K": [1.6, 25, 41], "isotopically_pure_conductivity_W_per_m_K": 23, "conductivity_in_100_nm_grains_W_per_m_K": 13, "conductivity_by_axis_within_one_100_nm_grain_W_per_m_K": {"a": 1.2, "b": 24, "c": 8.8}, "frequency_below_which_heat_is_carried_in_100_nm_grains_cm-1": {"50%": 98, "90%": 178}, "percent_of_heat_by_the_lowest_three_branches_in_100_nm_grains": 51, "lattice_thermal_diffusivity_mm2_per_s": 10, "isochoric_heat_capacity_MJ_per_m3_K": 2.22, "heat_carriers": {"median_free_path_nm": 59, "median_speed_km_per_s": 3.0, "median_lifetime_ps": 19, "percent_of_heat_capacity_that_carries_half_the_heat": 3.0}, "heat_carriers_along_the_best_direction": {"median_speed_km_per_s": 2.7, "median_lifetime_ps": 17, "percent_of_heat_capacity_that_carries_half_the_heat": 2.9}, "heat_carriers_along_the_worst_direction": {"median_speed_km_per_s": 1.4, "median_lifetime_ps": 43, "percent_of_heat_capacity_that_carries_half_the_heat": 0.15}, "frequency_below_which_heat_is_carried_cm-1": {"50%": 76, "90%": 160}, "percent_of_heat_by_frequency_cm-1": {"0 to 20": 5, "20 to 40": 18, "40 to 60": 13, "60 to 80": 16, "80 to 100": 13, "100 to 120": 10, "120 to 140": 8, "140 to 160": 6, "160 to 180": 4, "180 to 200": 3, "over 200": 3}, "percent_of_heat_by_branch": {"1": 12, "2": 23, "3": 27, "4": 12, "5": 8, "6": 6, "7 to 27": 12}, "modes_that_carry_the_most_heat": [{"branch": 3, "at": "q = (1/5, 1/17, 0)", "equivalent_wavevectors": 4, "frequency_cm-1": 40, "speed_km_per_s": 5.5, "lifetime_ps": 77, "percent_of_heat": 1.6}, {"branch": 3, "at": "q = (1/5, 0, 0)", "equivalent_wavevectors": 2, "frequency_cm-1": 24, "speed_km_per_s": 5.6, "lifetime_ps": 120, "percent_of_heat": 1.5}, {"branch": 2, "at": "q = (1/5, 0, −1/7)", "equivalent_wavevectors": 2, "frequency_cm-1": 12, "speed_km_per_s": 4.1, "lifetime_ps": 220, "percent_of_heat": 1.5}, {"branch": 3, "at": "q = (0, 0, 1/7)", "equivalent_wavevectors": 2, "frequency_cm-1": 32, "speed_km_per_s": 5.9, "lifetime_ps": 120, "percent_of_heat": 1.4}, {"branch": 3, "at": "q = (1/5, 1/17, −1/7)", "equivalent_wavevectors": 4, "frequency_cm-1": 35, "speed_km_per_s": 5.3, "lifetime_ps": 67, "percent_of_heat": 1.3}, {"branch": 3, "at": "q = (0, 1/17, 0)", "equivalent_wavevectors": 2, "frequency_cm-1": 32, "speed_km_per_s": 5.5, "lifetime_ps": 110, "percent_of_heat": 1.3}, {"branch": 3, "at": "q = (0, 1/17, 1/7)", "equivalent_wavevectors": 4, "frequency_cm-1": 46, "speed_km_per_s": 5.6, "lifetime_ps": 58, "percent_of_heat": 1.2}, {"branch": 2, "at": "q = (0, 1/17, 1/7)", "equivalent_wavevectors": 4, "frequency_cm-1": 27, "speed_km_per_s": 3.4, "lifetime_ps": 89, "percent_of_heat": 0.7}], "heat_capacity_weighted_anharmonic_linewidth_percent_of_frequency": 0.74, "cubic_forces_at_classical_thermal_displacements_percent_of_harmonic": 22, "four_phonon_percent_of_heat_carrying_phonons_scattering": 10, "tunnelling_percent_of_conductivity": 0}, "structure": {"cell": {"a": 11.087, "b": 3.383, "c": 9.53, "beta": 114.74}, "sites": [["Ni", "4i", 0.3306, 0, 0.662], ["Pt", "2a", 0, 0, 0], ["S", "4i", 0.019, 0, 0.2577], ["S", "4i", 0.3168, 0, 0.421], ["S", "4i", 0.3366, 0, 0.903]], "relaxed_in": "r²SCAN+rVV10", "starting_structure": "a calculated one from the Alexandria database"}, "ground_state": {"method": "r²SCAN+rVV10", "program": "dft", "energy_above_hull_meV_per_atom": 97, "magnetic_order": "none"}, "notes_on_the_results": {"notes": ["The direction of the lowest principal value lies 10° from a.", "The conductivity would be 15% higher without four-phonon scattering, and 11% lower in the relaxation-time approximation.", "Our own correction for the longest sound waves, which phono3py's mesh samples poorly, gives 7% of the conductivity.", "By the fitted force constants, the lowest optical mode at Γ is 91 cm⁻¹, moving the atoms mostly along a, with 38% of its kinetic energy on Pt, 38% on S (23% on S2) and 24% on Ni; and the lowest mode of the waves that double the cell, at q = (1, 0, 1/2), is 21 cm⁻¹, moving the atoms mostly along b, with 40% of its kinetic energy on Pt, 37% on S (13% on S3 and 12% on S1) and 23% on Ni. Under 40 cm⁻¹ the fit can be off by tens of cm⁻¹, and can hide a weak instability. A mode can be low because its atoms are heavy, so these shares needn't show which atom is held most loosely.", "A separate calculation of its harmonic spectrum, by frozen waves, found no imaginary mode at its own wavevectors.", "The remaining notes are on the crystal's structure and ground state.", "In r²SCAN+rVV10, a gap as narrow as this crystal's is often half the real one, or less."]}, "run_times": {"this_property": ["Drawing of randomly displaced supercells: 2 s on 4 vCPUs (AMD EPYC).", "r²SCAN+rVV10 single point, 162 runs: from 7 s (27 atoms, 45 k-points) to 1.9 min (45 atoms, 48 k-points) on 16 vCPUs, summing to 59 min.", "phono3py and FourPhonon, phonon Boltzmann transport with three-phonon scattering and randomly sampled four-phonon processes, after a fit of force constants to given forces (9 atoms, 1,190 three-phonon q-points): 5.7 min on 16 vCPUs (Intel Xeon).", "Together these used 17 vCPU-hours."]}}